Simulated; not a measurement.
{"formula": "Fe2Co5Pt5", "space_group": "C2/m", "property": "plasma frequency and Fermi velocity", "method": {"name": "r²SCAN", "program": "The DFT code and BoltzTraP2 26.3.1", "known_error": "In our tests on 28 metals, its plasma frequencies missed the measured ones by 13% in the median and were mostly too high, most of all in the magnets Fe and FeSn, at 1.7 and 2.6 times the measured."}, "notes": ["BoltzTraP2 interpolated the bands from 2886 irreducible k-points. The sums over the Fermi surface are at 300 K, without spin–orbit coupling. The plasma frequency is Drude's, unscreened. All electrons are taken to have one mean free path λ, which isn't calculated. Correlations that make electrons heavier are left out.", "These are the figures of the magnetic order that is given, and can change much with that order.", "The remaining notes are on the crystal's structure and ground state.", "r²SCAN puts the magnetic metals Cr, Fe and Co too low in energy beside many of their compounds, so one that has been made can seem unstable, most of all where that element is among its competing phases.", "r²SCAN can give a metal moments that are too large, or that the real one lacks, and can choose the wrong order."], "values": {"plasma_frequency_eV": 5.25, "rms_fermi_velocity_1e5_m_per_s": 4.63, "resistivity_times_mean_free_path_1e-16_ohm_m2": 11.3, "lowest_plasma_frequency_eV": 4.63, "highest_plasma_frequency_eV": 6.11, "resistivity_times_mean_free_path_along_best_axis_1e-16_ohm_m2": 6.97, "resistivity_times_mean_free_path_along_worst_axis_1e-16_ohm_m2": 17.4, "spin_polarisation_of_current_percent": 66}, "structure": {"cell": {"a": 13.315, "b": 2.747, "c": 9.444, "beta": 113.82}, "sites": [["Fe", "4i", 0.0521, 0, 0.7552], ["Co", "2a", 0, 0, 0], ["Co", "4i", 0.1793, 0, 0.5205], ["Co", "4i", 0.2963, 0, 0.2545], ["Pt", "2d", 0, 0.5, 0.5], ["Pt", "4i", 0.3373, 0, -0.0036], ["Pt", "4i", 0.3791, 0, 0.737]], "relaxed_in": "r²SCAN", "starting_structure": "a calculated one from the Alexandria database"}, "ground_state": {"method": "r²SCAN", "program": "dft", "energy_above_hull_meV_per_atom": 80, "magnetic_order": "ferromagnetic"}, "notes_on_the_results": {"notes": ["The plasma frequency is 6.11 eV along b, 4.89 at 5° from [10−1] and 4.63 at 22° from the normal to the ab plane, with a root mean square of 5.25.", "The resistivity times λ is 6.97 × 10⁻¹⁶ Ω m² along b, 15.4 along [10−1] and 17.4 at 22° from [101], with a harmonic mean of 11.3.", "The mean plasma frequency is 4.79 eV for the majority spin and 2.15 eV for the minority spin, which add in squares. In these sums the two spins have 0.13 and 0.52 states per eV and atom, with root-mean-square velocities of 9.49 and 2.12 × 10⁵ m/s. With one relaxation time, the current's spin polarisation is 66%, in favour of the majority spin."]}, "run_times": {"this_property": ["r²SCAN single point with band energies, 23 runs (12 atoms, 576 k-points, spin-polarised): from 38 s to 68 s (both of those: bands at 289 k-points) on 16 vCPUs (AMD EPYC), summing to 19 min.", "BoltzTraP2, band interpolation and Boltzmann transport, 4 runs (12 atoms, 26 bands): from 43 s (388 irreducible k-points) to 92 s (2,886 irreducible k-points) on 4 vCPUs (AMD EPYC), summing to 4.1 min.", "Together these used 5.2 vCPU-hours."]}}